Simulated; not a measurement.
{"fragment": "C", "formula": "C", "face": "Mo(321)", "about": "Part of a network of reactions for the thermal atomic layer deposition of Mo on itself. The slab was cut from the crystal at rev-vdW-DF2's lattice (a = 3.149 Å), and is 8.2 Å thick, with its lowest 45% of atoms held. It has narrow (110) terraces, between close-packed steps. In rev-vdW-DF2's tests of this slab with Cl, CO and an adatom, a finer k-mesh than the energies' moved an energy of adsorption by up to 0.02 eV (0.9%), a wider cell (where the site was the same) by 0.010 eV (0.5%), and more held layers by 0.007 eV (0.4%), where the percentages are of those energies' mean size.", "method": "Plane-wave PAW DFT. rev-vdW-DF2 made the structures and vibrations, from starts that learned potentials proposed, and r²SCAN+rVV10, optB88-vdW and RPBE are single points on those structures. optB88-vdW is close kin to rev-vdW-DF2, so their agreement shows little, and RPBE has no dispersion, so it binds large fragments too weakly. A star marks what is adsorbed. Each fragment is alone in its cell on a clean face, where a film that grows is crowded and rough. Energies are electronic, with no zero-point energy unless they say so. The slab is Mo66, with its lowest 30 atoms held, in a cell of 1.11 nm² by 22.5 Å, with a dipole correction. Its k-mesh is 2×2 shifted for structures and 3×3 for energies, which are extrapolated from a Gaussian smearing of 0.2 eV. Each energy had a search for lower electronic states. rev-vdW-DF2's also tested for a magnet, and the other methods have spin only where it found one. Free molecules and solids were relaxed in rev-vdW-DF2 too, in cells and meshes of their own, and each method has one cutoff for them and the slab. Atoms count as bonded within 1.22 times the sum of their covalent radii plus 0.1 Å, and hollows of different stacking aren't told apart. Wavenumbers are with the slab held still, so by the reduced mass the stretch of a bond to one of its atoms is too low, by up to about half where that atom is much the lighter.", "search": "The learned potential PET-MAD relaxed 32 starts, which were made by docking it at random sites. Another learned potential relaxed 48 more starts. DFT relaxed 3 of the proposed structures.", "known_errors": ["Against 9 binding energies of H, O and small molecules on Ru, Rh and Ir, derived from measurements, the mean absolute error was 0.33 eV (29% of the mean size) in rev-vdW-DF2, 0.49 (43%) in r²SCAN+rVV10, 0.33 (29%) in optB88-vdW and 0.29 (25%) in RPBE. In rev-vdW-DF2, all of them were too strong. RPBE's error is mostly that of NH₃ and two alkanes, which it binds too weakly or not at all. In rev-vdW-DF2, 7 differences between them of over 0.2 eV (0.61 on average) were 25% off, and 100% had the right sign. So rev-vdW-DF2 missed our pass mark (0.2 eV and 25%, with differences under 50% off and 85% right in sign). Trends between faces are barely tested. No measured case had a halogen, a precursor or a large ligand, or was on Mo or a compound.", "A random 75 early fragments were searched again, about three times as hard and from another seed. In rev-vdW-DF2 that found a state over 0.1 eV lower (3% of a mean formation energy) in 6 of them, by at most 0.8 eV. The larger ones among them had had about 50 to 65 starts on PET-MAD, where later ones have 112."], "formation_energy_eV": {"reaction": "CH4(g) → C* + 2 H2(g)", "rev-vdW-DF2": 0.99, "r²SCAN+rVV10": 1.09, "optB88-vdW": 1.03, "RPBE": 1.34, "range": "0.35 eV, 31% of their mean size (0.10 eV without RPBE)", "signs": "agree"}, "in_rev-vdW-DF2": {"bonded": "C to 4 Mo", "bonds_to_the_slab_Å": {"C1–Mo(s)": [2.08, 2.1, 2.1, 2.16]}, "bader_charge_e": -1.18, "work_function_eV": {"clean": 4.45, "with_it": 4.51}, "d_band_centre_of_the_bonded_atoms_when_clean_eV": -0.2, "largest_move_of_a_slab_atom_Å": 0.26, "wavenumbers_cm-1": "377 473 482", "poses_and_their_eV_above_it_on_the_structures_mesh": [["C to 4 Mo", 0.0], ["C to 5 Mo", 0.01]], "structure_Å": "C1 0.00 0.00 0.03; Mo(s) -1.28 0.76 -1.46; Mo(s) 0.86 -1.24 -1.52; Mo(s) 1.60 1.19 -0.65; Mo(s) -1.14 -1.74 0.06"}, "run_times": ["a search for a fragment's poses with the learned potential PET-MAD (67 atoms): 55 s on 16 vCPUs (Intel Xeon).", "relaxations with a learned potential, and not DFT (67 atoms): 5 s on one shared H100.", "rev-vdW-DF2 relaxation of a slab, 4 runs (66 to 67 atoms): 29 to 311 s each on 16 vCPUs (AMD EPYC, Intel Xeon).", "rev-vdW-DF2 single point on a slab, with a search for lower electronic states, 4 runs (66 to 67 atoms): 15 to 1,035 s each on 16 vCPUs (AMD EPYC, Intel Xeon).", "r²SCAN+rVV10 single point on a slab, with a search for lower electronic states, 2 runs (66 to 67 atoms): 109 to 157 s each on 16 vCPUs (AMD EPYC).", "optB88-vdW single point on a slab, with a search for lower electronic states, 2 runs (66 to 67 atoms): 31 to 72 s each on 16 vCPUs (AMD EPYC).", "RPBE single point on a slab, with a search for lower electronic states, 2 runs (66 to 67 atoms): 29 to 32 s each on 16 vCPUs (AMD EPYC).", "rev-vdW-DF2 force constants of an adsorbate by finite differences in the DFT code (67 atoms): 74 s on 16 vCPUs (AMD EPYC)."]}